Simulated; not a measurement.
{"formula": "PrRu4P12", "space_group": "Im-3", "property": "relaxed structure and ground state", "method": {"name": "PBEsol", "program": "our DFT code", "in_general": "The crystal is relaxed with density functional theory in our DFT code, a plane-wave PAW code, using PBEsol, a GGA functional, with spin. DFT starts from a learned potential's guess (PET-MAD or PET-OMat) where that lies near the starting structure, and from the starting structure too where the guess goes far. A few collinear magnetic orders are tried wherever a moment survives, and the relaxation keeps the starting symmetry unless such an order lowers it. All this is at 0 K, for perfectly ordered crystals, without zero-point energy, spin–orbit coupling, a Hubbard U or long-range dispersion forces.", "caveats": ["Holding 4f in the core can leave false steps in formation energy against La and Lu, which keep it in the valence. We haven't measured them in PBEsol. A frozen 4f shell overstates the lanthanides' contraction. In our r²SCAN tests against measured cells, insulators' volumes were typically 2% too large with Pr or Nd and 1 to 2% too small with Dy to Tm, against 0.5% too large with Y, La or Lu.", "Our PAW files hold the 4f electrons of Pr in the core, as those of a trivalent ion, so its 4f moments and levels are left out unless a method treats that shell by name."]}, "notes": ["Pr is calculated as trivalent, with its 4f electrons held in the core, so their moment and levels are left out. Its PAW file is pslibrary's, regenerated by Quantum ESPRESSO 7.5's atomic code with an added f projector that was set by agreement with VASP.", "Holding 4f in the core can leave false steps in formation energy against La and Lu, which keep it in the valence. We haven't measured them in PBEsol. A frozen 4f shell overstates the lanthanides' contraction. In our r²SCAN tests against measured cells, insulators' volumes were typically 2% too large with Pr or Nd and 1 to 2% too small with Dy to Tm, against 0.5% too large with Y, La or Lu."], "values": {"volume_Å3_per_atom": 15.21, "density_g_per_cm3": 5.89, "formation_energy_eV_per_atom": -0.754, "band_gap_eV": 0.0, "magnetic_order_without_4f_moments": "none"}, "structure": {"cell": {"a": 8.026}, "sites": [["Pr", "2a", 0, 0, 0], ["Ru", "8c", 0.25, 0.25, 0.25], ["P", "24g", 0, 0.1448, 0.3575]], "relaxed_in": "PBEsol", "starting_structure": "a calculated one from the Materials Project", "before_relaxation": {"space_group": "Im-3", "cell": {"a": 8.072}, "sites": [["Pr", "2a", 0, 0, 0], ["Ru", "8c", 0.25, 0.25, 0.25], ["P", "24g", 0, 0.1434, 0.3584]]}}, "notes_on_the_results": {"notes": ["Relaxed PrRu₄P₁₂: space group Im-3, 17 atoms in the primitive cell, 15.21 Å³ per atom, 5.89 g/cm³", "Neighbours: Pr has 12 P at 3.10 Å and 8 Ru at 3.48 Å. Ru has 6 P at 2.34 Å and 2 Pr at 3.48 Å [RuP₆ octahedron, angles 82 to 98°]. P has 2 P at 2.29 and 2.32 Å, 2 Ru at 2.34 Å and 1 Pr at 3.10 Å.", "Formation energy: −0.754 eV per atom, from double hcp Pr (space group P6_3/mmc), hcp Ru (space group P6_3/mmc) and black P (space group Cmce; measured enthalpies usually start from red P or else from white P, which lies higher).", "Magnetism: no moments survive from a start with parallel spins. Pr's 4f moment is left out, since its 4f electrons are held in the core.", "Band gap (PBEsol): none, so it is a metal. The density of states at the Fermi level, averaged over about 0.1 eV, is 0.26 per eV per atom."]}, "run_times": {"this_calculation": ["The learned potential PET-OMat, first guess at the structure, which DFT may not use (17 atoms): 8 s on 4 vCPUs (AMD EPYC).", "Our DFT code, PBEsol single point, 4 runs (17 atoms): from 6 s (32 k-points, spin-polarised) to 12 s (7×7×7 k-mesh) on 4 vCPUs, summing to 34 s.", "Our DFT code, PBEsol relaxation (17 atoms, 6×6×6 k-mesh, 5 steps): 11 s on 16 vCPUs (AMD EPYC).", "Our DFT code, PBEsol single point with band energies (17 atoms, 6×6×6 k-mesh, bands at 57 k-points): 25 s on 4 vCPUs (Intel Xeon).", "Together these used 7.4 vCPU-minutes."]}}